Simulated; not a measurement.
{"formula": "La3Ni2In3", "space_group": "C2/m", "property": "surface energy and work function", "of": {"face": "(2 0 -1)", "termination": "half a plane of La, with In at 1.02 Å beneath it as cut"}, "method": {"name": "r²SCAN on a slab", "program": "dft", "known_error": "In our r²SCAN tests, work functions were 0.2 eV too low on average and up to 0.7 (37 faces of 16 crystals), and five elements' mean surface energies within 21% of measurement; compounds' are untested."}, "notes": ["The slab has no spin, so any moment that Ni would take up at the face is left out.", "The surface stress is rough: in our test on one face of a metal, it went from 0.8 to 1.9 N/m with the mesh and the thickness.", "The cut leaves half of one plane on each side, and a face that ends in a whole plane can have very different values.", "The cut breaks 19.0 La–In (3.32 to 3.49 Å), 9.5 La–La (3.75 to 3.96 Å), 7.1 La–Ni (2.86 to 3.71 Å) and 4.8 In–In (3.59 Å) bonds per nm², for the two new faces together.", "The slab is bare and stoichiometric. A learned potential (PET-OMat) chose its cut and starting positions, from which r²SCAN relaxed it. A reconstruction may have been missed, and no other thickness was tried."], "structure": {"cell": {"a": 17.161, "b": 4.58, "c": 5.173, "beta": 100.49}, "sites": [["La", "2a", 0, 0, 0], ["La", "4i", 0.1645, 0, 0.5878], ["Ni", "4i", 0.2195, 0, 0.0979], ["In", "2d", 0, 0.5, 0.5], ["In", "4i", 0.3579, 0, 0.9293]], "relaxed_in": "r²SCAN", "starting_structure": "a calculated one from the Open Quantum Materials Database", "slab": {"atoms": 48, "thickness_A": 14.3, "surface_cell": {"a": 4.58, "b": 18.35, "gamma": 90.0}}}, "values": {"surface_energy_J_per_m2": 0.94, "work_function_eV": 2.75, "tensile_surface_stress_averaged_over_directions_N_per_m": 1.2, "outer_atoms_move_out_from_slab_middle_A": {"La": -0.05}}, "ground_state": {"method": "r²SCAN", "program": "dft", "energy_above_hull_meV_per_atom": 23, "magnetic_order": "none"}, "notes_on_the_results": {"notes": ["Another cut of this face gives 0.96 J/m², as the mean of its two sides."]}, "run_times": {"this_property": ["The learned potential PET-OMat, first guess at the structure, which DFT may not use (8 atoms): 8 s on 4 vCPUs (AMD EPYC).", "The learned potential PET-OMat, screening and relaxations of candidate slabs, 3 runs (at most 112 atoms): from 30 s (1 face) to 3.1 min (15 faces) on 16 vCPUs, summing to 4.5 min.", "r²SCAN relaxation in a fixed cell, 5 runs (cell with vacuum): from 37 s (16 atoms, 56 k-points, 6 steps) to 4.9 min (48 atoms, 20 k-points, 7 steps) on 16 vCPUs, summing to 15 min.", "r²SCAN single point, 10 runs: from 48 s (8 atoms, 1,008 k-points) to 3.4 min (48 atoms, 36 k-points, cell with vacuum) on 16 vCPUs, summing to 15 min.", "Together these used 9.1 vCPU-hours.", "These runs were for 5 cuts of its faces together."]}}